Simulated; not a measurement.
{"step": "MoH(CO)* → MoH* + CO*", "face": "Mo(110)", "about": "Part of a network of reactions for the thermal atomic layer deposition of Mo on itself. The slab was cut from the crystal at rev-vdW-DF2's lattice (a = 3.149 Å), and is 6.7 Å thick, with its lowest 50% of atoms held. In rev-vdW-DF2's tests of this slab with Cl, CO and an adatom, a finer k-mesh than the energies' moved an energy of adsorption by up to 0.03 eV (1.5%), a wider cell (where the site was the same) by 0.02 eV (0.8%), and more held layers by 0.02 eV (0.9%), where the percentages are of those energies' mean size. ", "method": "Plane-wave PAW DFT in our DFT code. rev-vdW-DF2 made the structures and vibrations, from starts that learned potentials proposed, and r²SCAN+rVV10, optB88-vdW and RPBE are single points on those structures. optB88-vdW is close kin to rev-vdW-DF2, so their agreement shows little, and RPBE has no dispersion, so it binds large fragments too weakly. A star marks what is adsorbed. Each fragment is alone in its cell on a clean face, where a film that grows is crowded and rough. Energies are electronic, with no zero-point energy unless they say so. The slab is Mo64, with its lowest 32 atoms held, in a cell of 1.12 nm² by 22.5 Å, with a dipole correction. Its k-mesh is 2×2 shifted for structures and 3×3 for energies, which are extrapolated from a Gaussian smearing of 0.2 eV. Each energy had a search for lower electronic states. rev-vdW-DF2's also tested for a magnet, and the other methods have spin only where it found one. Wavenumbers are with the slab held still, so by the reduced mass the stretch of a bond to one of its atoms is too low, by up to about half where that atom is much the lighter. Reactants and products are each at their lowest found, and apart, from runs that aren't among those timed here. Atoms count as bonded within 1.22 times the sum of their covalent radii plus 0.1 Å, and hollows of different stacking aren't told apart.", "search": "The learned potential PET-MAD began 18 scans and 40 guesses with the bonds half made, and refined the lowest, which it also tried at 24 other places. Another learned potential climbed from 32 copies of the lowest tops. DFT tried 4 of the lowest paths, and a lower one may exist. Moves between sites and conformers are taken to be faster than the step. One calculator jumped between all these structures, which is the likely cause of any warning on its trajectory's energy.", "known_errors": ["Against 15 barriers of small molecules on Ru, Rh, Ir and NiAl, derived from measurements (three are those of functionals that match molecular beams, one of them RPBE), the mean absolute error was 0.41 eV (46% of the mean size) in rev-vdW-DF2, 0.50 (55%) in r²SCAN+rVV10, 0.35 (39%) in optB88-vdW and 0.16 (18%) in RPBE. On average rev-vdW-DF2 put the 7 from the gas 0.56 eV (77%) too low, the 5 splittings on the surface 0.29 eV (31%) too low and the 3 recombinations 0.28 eV (22%) too high. In rev-vdW-DF2, 29 differences between them of over 0.2 eV (0.87 on average) were 58% off, and 86% had the right sign. So rev-vdW-DF2 missed our pass mark (0.2 eV and 25%, with differences under 50% off and 85% right in sign). RPBE met it. Trends between faces are barely tested. No measured case had a halogen, a precursor or a large ligand, or was on Mo or a silicide.", "In all 26 whole reactions that were checked against tabulated enthalpies (of metal halides, carbonyls and RuO₄), all four methods put the way from the gaseous precursor to the film too far uphill, by a mean 1.6 to 1.9 eV a molecule (47% to 57% of the mean size). Their spread doesn't show this error, and how it's shared among the steps is unknown.", "A random 162 steps were searched again on PET-MAD alone, about three times as hard and from another seed. In rev-vdW-DF2 its top was over 0.1 eV lower (about 14% of a typical barrier) in 24, and that much higher in 11. Only 10 of the lower ones were converged saddles that lead to the products, and those were at most 0.5 eV lower.", "As a test of the program alone, VASP made r²SCAN+rVV10 single points on the same structures for 1099 steps of smaller fragments without spin. Its barriers differed from our DFT code's by a mean 0.004 eV (0.6% of their mean size), and by at most 0.03."], "outcome": "The top is a saddle that was converged on DFT's forces, with a negative curvature along its mode. DFT relaxations from its two sides gave the structures before and after it. Those could stop at 0.05 eV/Å, so either may be a shelf and no true minimum.", "top_above_the_reactants_eV": {"rev-vdW-DF2": 0.63, "r²SCAN+rVV10": 0.68, "optB88-vdW": 0.58, "RPBE": 0.51, "range": "0.17 eV, 28% of their mean size (0.10 eV without RPBE)"}, "reaction_energy_eV": {"rev-vdW-DF2": 0.53, "r²SCAN+rVV10": 0.55, "optB88-vdW": 0.5, "RPBE": 0.46, "range": "0.09 eV, 18% of their mean size (0.05 eV without RPBE)", "signs": "agree"}, "rates": {"about": "By transition-state theory, at kT/h over the highest in free energy of the top and the two sides, with no tunnelling, diffusion or count of equivalent paths. Where two fragments meet, a constant is per site, and is to be multiplied by both coverages. The adsorbate's atoms vibrate harmonically on a rigid slab, with imaginary modes and those under 50 cm⁻¹ raised to that, which understates the entropy of what is loosely bound.", "°C": [200, 300, 400], "forward": {"rev-vdW-DF2_zero_point_change_to_the_top_eV": -0.01, "rev-vdW-DF2_prefactor_over_the_top_at_300_°C_per_s": "1.4e+13", "log10_rate_constant_per_s": {"rev-vdW-DF2": [6.5, 7.7, 8.6], "r²SCAN+rVV10": [6.0, 7.3, 8.2], "optB88-vdW": [7.1, 8.2, 8.9], "RPBE": [7.8, 8.8, 9.4], "range": [1.8, 1.5, 1.2], "range_without_RPBE": [1.1, 0.9, 0.7]}}, "backward": {"rev-vdW-DF2_zero_point_change_to_the_top_eV": 0.0, "rev-vdW-DF2_prefactor_over_the_top_at_300_°C_per_s": "3.2e+12", "log10_rate_constant_per_s": {"rev-vdW-DF2": [11.4, 11.6, 11.8], "r²SCAN+rVV10": [11.1, 11.3, 11.5], "optB88-vdW": [11.6, 11.8, 11.9], "RPBE": [12.0, 12.1, 12.1], "range": [0.9, 0.8, 0.6], "range_without_RPBE": [0.5, 0.5, 0.4]}}}, "in_rev-vdW-DF2": {"apart": {"MoH(CO)*": "Mo to 4 Mo; C to 3 Mo; H to 2 Mo", "MoH*": "Mo to 4 Mo; H to 2 Mo", "CO*": "C to 2 Mo; O to 1 Mo"}, "along_the_path": {"before": {"eV_against_the_top_on_the_structures_mesh": -0.11, "parting_Mo1–C2_Å": 2.65, "bonded": "Mo to 4 Mo; C to 2 Mo; H to 2 Mo"}, "top": {"eV_against_the_top_on_the_structures_mesh": 0.0, "parting_Mo1–C2_Å": 3.32, "bonded": "Mo to 4 Mo; C to 3 Mo; H to 2 Mo"}, "after": {"eV_against_the_top_on_the_structures_mesh": -0.01, "parting_Mo1–C2_Å": 3.6, "bonded": "Mo to 4 Mo; C to 3 Mo; H to 2 Mo"}}, "at_the_top": {"bonds_to_the_slab_Å": {"Mo1–Mo(s)": [2.41, 2.44, 2.63, 3.09], "C2–Mo(s)": [2.02, 2.52, 2.65], "H4–Mo(s)": [1.96, 2.07]}, "own_bonds_Å": {"C2–O3": 1.2, "Mo1–H4": 1.96}, "bader_charge_e": -0.93, "bader_charges_e": {"Mo1": 0.19, "C2": 0.43, "O3": -1.14, "H4": -0.42}, "work_function_eV": {"clean": 4.84, "with_it": 4.67}, "d_band_centre_of_the_bonded_atoms_when_clean_eV": -0.21, "largest_move_of_a_slab_atom_Å": 0.15, "wavenumbers_cm-1": "29i 65 78 121 223 326 353 386 624 841 1171 1675", "structure_Å": "Mo1 0.00 0.00 1.85; C2 -1.53 2.95 1.78; O3 -1.09 2.58 2.84; H4 1.92 0.08 1.49; Mo(s) 2.09 -1.45 0.10; Mo(s) 1.17 1.16 0.04; Mo(s) -0.64 -1.46 0.04; Mo(s) -1.57 1.12 0.05; Mo(s) 0.28 3.72 0.01; Mo(s) -2.44 3.69 0.15"}}, "run_times": ["a search for a fragment's poses with the learned potential PET-MAD (68 atoms): 827 s on 16 vCPUs (Intel Xeon).", "a search for a step's saddles with the learned potential PET-MAD (68 atoms): 558 s on 16 vCPUs (AMD EPYC).", "rev-vdW-DF2 search for a saddle and its ends in our DFT code, with the learned potential PET-MAD choosing the steps, 2 runs (68 atoms): 427 to 684 s each on 16 vCPUs (AMD EPYC).", "rev-vdW-DF2 relaxation of a slab in our DFT code (64 atoms): 29 s on 16 vCPUs (AMD EPYC).", "rev-vdW-DF2 single point on a slab in our DFT code, with a search for lower electronic states, 3 runs (64 to 68 atoms): 19 to 252 s each on 16 vCPUs (AMD EPYC).", "r²SCAN+rVV10 single point on a slab in our DFT code, with a search for lower electronic states, 2 runs (64 to 68 atoms): 123 to 177 s each on 16 vCPUs (AMD EPYC, Intel Xeon).", "optB88-vdW single point on a slab in our DFT code, with a search for lower electronic states, 2 runs (64 to 68 atoms): 37 to 49 s each on 16 vCPUs (AMD EPYC).", "RPBE single point on a slab in our DFT code, with a search for lower electronic states, 2 runs (64 to 68 atoms): 32 to 37 s each on 16 vCPUs (AMD EPYC).", "searches for saddles and their ends with a learned potential, and not DFT (68 atoms): 18 s on one shared H100.", "rev-vdW-DF2 force constants of an adsorbate by finite differences in our DFT code (68 atoms): 329 s on 16 vCPUs (AMD EPYC)."]}